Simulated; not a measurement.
{"formula": "BaIn2Ga", "space_group": "Amm2", "property": "electric field gradients and quadrupole couplings", "method": {"name": "r²SCAN", "program": "dft", "known_error": "In our tests on 74 crystals, 83 quadrupole couplings of various elements lay typically 10% from the measured ones, and within 25% four times in five, though small ones can be far off."}, "notes": ["The gradients are for atoms at rest. Vzz is the tensor's principal value of largest size. A coupling is the size of eQVzz/h, for the isotope's tabulated quadrupole moment Q (Stone, IAEA, INDC(NDS)-0833, 2021). A site's number counts its element's sites in the structure's order.", "Spin–orbit coupling is left out, which can move the gradients at and beside In. In our tests it moved some heavy elements' by next to nothing, and Bi's in Bi₂Se₃ by over half."], "caution": "Some of these results are doubtful; see the notes after them.", "structure": {"cell": {"a": 7.49, "b": 5.096, "c": 12.009}, "sites": [["Ba", "2a", 0, 0, 0], ["Ba", "2b", 0.5, 0, 0.1949], ["In", "2a", 0, 0, 0.2939], ["In", "2b", 0.5, 0, 0.895], ["In", "4c", 0.2999, 0, 0.4861], ["Ga", "4c", 0.1848, 0, 0.7149]], "relaxed_in": "r²SCAN", "starting_structure": "a calculated one from the Alexandria database"}, "values": {"sites": {"Ba1": {"Vzz_1e21_V_per_m2": 2.8, "asymmetry": 0.49, "isotope": "137Ba", "quadrupole_coupling_size_MHz": 16.0, "highest_NQR_line_MHz": 8.31}, "Ba2": {"Vzz_1e21_V_per_m2": 2.51, "asymmetry": 0.4, "isotope": "137Ba", "quadrupole_coupling_size_MHz": 14.4, "highest_NQR_line_MHz": 7.37}, "In1": {"Vzz_1e21_V_per_m2": 3.77, "asymmetry": 0.38, "isotope": "115In", "quadrupole_coupling_size_MHz": 70.4, "highest_NQR_line_MHz": 11.6}, "In2": {"Vzz_1e21_V_per_m2": -2.14, "asymmetry": 0.86, "isotope": "115In", "quadrupole_coupling_size_MHz": 39.9, "highest_NQR_line_MHz": 6.24}, "In3": {"Vzz_1e21_V_per_m2": 0.93, "asymmetry": 0.73, "isotope": "115In", "quadrupole_coupling_size_MHz": 17.3, "highest_NQR_line_MHz": 2.75}, "Ga": {"Vzz_1e21_V_per_m2": -1.1, "asymmetry": 0.32, "Vzz_axis": "at 26° to its shortest bond (to Ga)", "isotope": "69Ga", "quadrupole_coupling_size_MHz": 4.56, "highest_NQR_line_MHz": 2.32}}}, "ground_state": {"method": "r²SCAN", "program": "dft", "energy_above_hull_meV_per_atom": 127, "magnetic_order": "none"}, "notes_on_the_results": {"notes": ["By Löwdin's projections, Ga's p orbital along the axis of Vzz holds 0.66 electrons, and the two across it 0.66 each on average. These counts move charge from anions to cations, so they compare only between sites with like neighbours, and to about 0.03 electron. In our tests an imbalance of under 0.2 electron followed the gradient poorly.", "At Ba1, Ba2, In1, In2 and In3, a coarser mesh of k-points may change the gradient by up to a quarter, or by 0.04 × 10²¹ V/m² where it is small.", "Where the asymmetry is near 1, Vzz's sign and axis say little."]}, "run_times": {"this_property": ["r²SCAN single point with electric field gradients, 2 runs (8 atoms): 25 s (960 k-points) and 28 s (1,764 k-points) on 16 vCPUs (AMD EPYC).", "r²SCAN single point (8 atoms, 384 k-points): 40 s on 4 vCPUs (AMD EPYC).", "Together these used 17 vCPU-minutes."]}}